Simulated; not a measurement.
{"molecule": "V(tBu)Cl3", "what": "How (tert-butyl)trichlorovanadium ionises, takes up an electron and breaks into ions, in the gas", "formula": "C4H9Cl3V", "ligands": {"tBu": "tert-butyl"}, "about": "Each species is calculated as one molecule in vacuum, in its lowest form found. Molecules are chosen to fill series, and some have never been made.", "note": "V(tBu)Cl3 has 1 further V–C contact at a bonding distance (2.40 Å) and 1 further V–H contact at a bonding distance (2.08 Å).", "series": ["The ions of M(tBu)Cl3, in the gas", "The ions of VCl3X, in the gas", "Ions by the loss of tBu from M(tBu)Cl3, in the gas", "Ions by the loss of X from VCl3X, in the gas", "Ions by the loss of Cl from M(tBu)Cl3, in the gas", "Ions by the loss of Cl from VCl3X, in the gas"], "method": {"program": "PySCF 2.15.1, with density fitting. Our own code converges most of its orbitals, by direct minimisation, moves the atoms, and does some of its sums in a faster order.", "structures": "Relaxed in ωB97X-D3(BJ) and def2-TZVP (def2-SVP on C and H past 12 atoms), with core potentials beyond Kr, and with diffuse s and p functions for an anion. Differences of its forces gave the harmonic vibrations. Hirshfeld's charges and spins rest on spherical, spin-restricted Hartree–Fock atoms in their ground configurations, with fractional fillings.", "search": "A neutral's shapes, conformers and spins were searched with the learned potential OrbMol-v2, and then with DFT. Each ion was relaxed in its likely spins, first in def2-SVP, from the neutral's structure, from forms that the potential proposed and, with up to 8 atoms, from stretched and bent ones. It's the lowest form that any start reached, even if its bonds changed. Other isomers weren't searched for, and may lie lower. For V(tBu)Cl3⁺, a low form with other bonds that the search had passed over was then tried in ωB97M-V. Whatever its spin, such a further form is given only if, with the shared terms, it's over 0.05 eV below the first in ωB97M-V, and below it in another functional too.", "energies": "Differences of single points on those structures, with all electrons and scalar relativity (X2C), in x2c-TZVPPall with diffuse s, p and d functions (on H, x2c-TZVPall with a diffuse s). Each electronic state is the lowest found in ωB97X-D3(BJ), and the other methods start from it. Open shells are unrestricted, and so is a singlet where that was found to lower it. The main method is ωB97M-V, whose VV10 term is added after convergence, and B2GP-PLYP is a double hybrid. Each species has the spin that is lowest in ωB97M-V, unless all three other functionals put another lower. PBE0, and r²SCAN more so, tend to spread a hole or an extra electron too widely, which makes such ions too stable. An anion counts only if it holds its electron, in ωB97M-V and at its own structure, since the energy of one that doesn't depends on the basis.", "shared_terms": "Every method's value includes the same spin–orbit shift, from two-component X2C with Boettger's screening, in a split-valence basis, with 30% exact and 70% non-collinear Slater exchange, whose spin part is scaled where a transition metal's spin would otherwise change. In tests that scaling itself lowered a state by up to 0.14 eV (2% of an ionisation energy), and which states had it isn't recorded. The shift can also miss much of a degenerate level's lowering, which matters most in small radicals of heavy metals. Adiabatic values and thresholds are for 0 K, with the same unscaled zero-point energies. Vertical ones have none. An affinity is positive where the anion lies below the neutral.", "neutrals_whose_search_was_refined_in_PBE0-D3(BJ)_in_dft": ["V(tBu)Cl3", "VCl3", "tBu"]}, "checks_against_measurements": ["On 24 measured vertical ionisation energies of transition metals' compounds (d⁰ and d¹⁰ halides and oxides, metallocenes and two carbonyls), ωB97M-V is off by a mean of 0.22 eV (2.3%), which passes the limit of 5% that was set beforehand, as do its trends. It had no case like this one, so this counts as unchecked.", "On 23 measured adiabatic ionisation energies of transition metals' compounds (small oxides, carbonyls, Cp compounds and three monofluorides), ωB97M-V is off by a mean of 0.22 eV (2.9%), which passes the limit of 5% that was set beforehand, as do its trends. It had no case like this one, so this counts as unchecked.", "On 36 measured adiabatic electron affinities of transition metals' compounds (mostly oxides and carbonyls, with only two halides), ωB97M-V is off by a mean of 0.20 eV (9.8%), which passes the limit of 12% that was set beforehand, as do its trends. It had no case like this one, so this counts as unchecked.", "On 14 measured vertical detachment energies (two thirds of them of metal halides' closed-shell anions), ωB97M-V is off by a mean of 0.13 eV (2.7%), but that is too few to judge. It gave no value for 1 more. Its mean signed error is -2.0%, and its largest is 0.22 eV. Its differences between related molecules are 17% off, and 5 of the 5 that are clearly not zero have the right sign. The other methods' mean errors are PBE0-D3(BJ) 11.1% on 14, r²SCAN-D4 15.0% on 14, B2GP-PLYP-D3(BJ) 5.4% on 14, CCSD(T) 1.2% on 14.", "On 16 measured thresholds of dissociative ionisation (of halomethanes, three hydrides and three carbonyls), ωB97M-V is off by a mean of 0.25 eV (2.1%), which passes the limit of 3% that was set beforehand, as do its trends. It had no case like this one, so this counts as unchecked.", "Vertical affinities and the other thresholds have no check of their own."], "check_of_the_search": "120 of these molecules, of up to 25 atoms, were drawn at random and calculated again from other starts, with twice the search. Of 63 main-group ones, 59 kept their ionisation energies and adiabatic affinity within 0.05 eV (about 0.5% of an ionisation energy), and in 1 a value changed by over 0.2 eV or only one search found the ion. Of 57 with a transition metal, 54 kept their ionisation energies and adiabatic affinity within 0.05 eV (about 0.5% of an ionisation energy), and in none a value changed by over 0.2 eV or only one search found the ion.", "check_in_a_second_code": "Psi4 1.11 repeated ωB97M-V's single points for 56 small molecules drawn at random, from its own first guess and with no search for the electronic state. Of 99 adiabatic ionisation energies and affinities, 88 agree within 0.02 eV (about 0.2% of an ionisation energy, or 1% of an affinity), and 9 differ by over 0.1 eV. In 8 of those Psi4's total energies are the higher, as they would be if it stopped in a higher state. The median difference is 0.3 meV. ", "doubts": ["Some of these results are doubtful; see the notes after them."], "ionisation": {"vertical_ionisation_energy": {"eV": {"ωB97M-V": 8.69, "PBE0-D3(BJ)": 8.47, "r²SCAN-D4": 8.01, "B2GP-PLYP-D3(BJ)": 7.67}, "agreement": "They agree on its sign, and span 1.02 eV (12% of ωB97M-V's).", "of_which_eV": {"spin–orbit": 0.0}}, "adiabatic_ionisation_energy": {"the_ion_is": "loosely held pieces", "eV": {"ωB97M-V": 7.8, "PBE0-D3(BJ)": 7.91, "r²SCAN-D4": 8.14, "B2GP-PLYP-D3(BJ)": 7.8}, "agreement": "They agree on its sign, and span 0.34 eV (4% of ωB97M-V's).", "of_which_eV": {"zero-point": -0.09, "spin–orbit": 0.0}}, "the_ion's_relaxation_from_the_neutral's_structure_in_ωB97M-V_eV": -0.8, "the_orbital_that_is_emptied_in_ωB97M-V": {"percent_on": {"V 3d": 76, "Cl 3p": 20}, "rms_radius_Å": 1.3, "without_that_electron_it_is_a": "singlet"}, "notes": ["V(tBu)Cl3⁺ has 2 stretched or broken V–C bonds (4.36, 4.44 Å) and 1 stretched or broken V–H bond (3.79 Å). Without the long bonds, its pieces are VCl3 (Hirshfeld charge +0.12) and C4H9 (Hirshfeld charge +0.88).", "A spectrum is unlikely to show the adiabatic value, since that form is so unlike the neutral, and a barrier may lie between them."]}, "attachment": {"vertical_electron_affinity": {"eV": {"ωB97M-V": 2.65, "PBE0-D3(BJ)": 2.49, "r²SCAN-D4": 2.2, "B2GP-PLYP-D3(BJ)": 2.75}, "agreement": "They agree on its sign, and span 0.55 eV (21% of ωB97M-V's).", "of_which_eV": {"spin–orbit": 0.0}}, "adiabatic_electron_affinity": {"the_ion_is": "rearranged", "eV": {"ωB97M-V": 3.34, "PBE0-D3(BJ)": 3.13, "r²SCAN-D4": 2.83, "B2GP-PLYP-D3(BJ)": 3.42}, "agreement": "They agree on its sign, and span 0.59 eV (18% of ωB97M-V's).", "of_which_eV": {"zero-point": 0.05, "spin–orbit": 0.0}}, "anion's_vertical_detachment_energy": {"the_ion_is": "rearranged", "eV": {"ωB97M-V": 3.8, "PBE0-D3(BJ)": 3.57, "r²SCAN-D4": 3.2, "B2GP-PLYP-D3(BJ)": 3.99}, "agreement": "They agree on its sign, and span 0.79 eV (21% of ωB97M-V's).", "of_which_eV": {"spin–orbit": 0.0}}, "the_ion's_relaxation_from_the_neutral's_structure_in_ωB97M-V_eV": -0.65, "the_extra_electron's_orbital_in_the_relaxed_anion_in_ωB97M-V": {"percent_on": {"V 3d": 81, "Cl 3p": 15}, "rms_radius_Å": 1.3, "without_that_electron_it_is_a": "doublet"}, "notes": ["V(tBu)Cl3⁻ has 1 stretched or broken V–H bond (3.08 Å).", "A spectrum is unlikely to show the adiabatic value, since that form is so unlike the neutral, and a barrier may lie between them."]}, "breaking": {"a_threshold_is": "The least energy that an electron has to bring, for two parts at rest in their lowest forms. An ion can appear later than that, since no barrier or rate of breaking is calculated, and attachment happens only at the molecule's resonances, which aren't calculated either. A negative threshold means that the step gives out energy. To break a bond into neutrals or an ion pair, an electron usually has to excite the molecule first, which can take several eV more than the energy given. Only the breaks that are listed were calculated, and another, such as one within a ligand or the loss of H2 or HX, may need less.", "breaks": [{"parts": [{"species": "VCl3", "name": "vanadium trichloride", "spins": {"VCl3": "triplet"}, "notes": ["Its ions weren't calculated here."]}, {"species": "tBu", "name": "tert-butyl radical", "spins": {"tBu": "doublet", "tBu⁺": "singlet", "tBu⁻": "singlet"}, "in_ωB97M-V_eV": {"adiabatic ionisation energy": 6.61, "adiabatic electron affinity": -0.14}}], "thresholds": [{"bond dissociation energy at 0 K": "V(tBu)Cl3 → VCl3 + tBu", "eV": {"ωB97M-V": 1.56, "PBE0-D3(BJ)": 1.55, "r²SCAN-D4": 1.73, "B2GP-PLYP-D3(BJ)": 1.48}, "agreement": "They agree on its sign, and span 0.25 eV (16% of ωB97M-V's).", "of_which_eV": {"zero-point": -0.13, "spin–orbit": 0.0}}, {"dissociative ionisation": "e⁻ + V(tBu)Cl3 → VCl3 + tBu⁺ + 2 e⁻", "eV": {"ωB97M-V": 8.18, "PBE0-D3(BJ)": 8.3, "r²SCAN-D4": 8.51, "B2GP-PLYP-D3(BJ)": 8.19}, "agreement": "They agree on its sign, and span 0.33 eV (4% of ωB97M-V's).", "of_which_eV": {"zero-point": -0.12, "spin–orbit": 0.0}, "dissociation_energy_of_V(tBu)Cl3⁺_into_these_in_ωB97M-V_eV": 0.38}, {"dissociative attachment": "e⁻ + V(tBu)Cl3 → VCl3 + tBu⁻", "eV": {"ωB97M-V": 1.7, "PBE0-D3(BJ)": 1.8, "r²SCAN-D4": 1.96, "B2GP-PLYP-D3(BJ)": 1.62}, "agreement": "They agree on its sign, and span 0.34 eV (20% of ωB97M-V's).", "of_which_eV": {"zero-point": -0.2, "spin–orbit": 0.0}, "dissociation_energy_of_V(tBu)Cl3⁻_into_these_in_ωB97M-V_eV": 5.04}]}, {"parts": [{"species": "V(tBu)Cl2", "name": "(tert-butyl)dichlorovanadium", "spins": {"V(tBu)Cl2": "triplet", "V(tBu)Cl2⁺": "doublet", "V(tBu)Cl2⁻": "quartet"}, "in_ωB97M-V_eV": {"adiabatic ionisation energy": 7.93, "adiabatic electron affinity, to V(tBu)Cl2⁻ (rearranged)": 2.07}, "notes": ["V(tBu)Cl2 has 1 further V–C contact at a bonding distance (2.34 Å) and 1 further V–H contact at a bonding distance (1.95 Å).", "V(tBu)Cl2⁻ has 1 stretched or broken V–H bond (3.19 Å)."]}, {"species": "Cl", "name": "chlorine atom", "spins": {"Cl": "doublet", "Cl⁺": "triplet", "Cl⁻": "singlet"}, "in_ωB97M-V_eV": {"adiabatic ionisation energy": 12.99, "adiabatic electron affinity": 3.59}}], "thresholds": [{"bond dissociation energy at 0 K": "V(tBu)Cl3 → V(tBu)Cl2 + Cl", "eV": {"ωB97M-V": 3.32, "PBE0-D3(BJ)": 3.43, "r²SCAN-D4": 3.77, "B2GP-PLYP-D3(BJ)": 3.3}, "agreement": "They agree on its sign, and span 0.47 eV (14% of ωB97M-V's).", "of_which_eV": {"zero-point": -0.07, "spin–orbit": -0.04}}, {"dissociative ionisation": "e⁻ + V(tBu)Cl3 → V(tBu)Cl2⁺ + Cl + 2 e⁻", "eV": {"ωB97M-V": 11.25, "PBE0-D3(BJ)": 11.22, "r²SCAN-D4": 11.3, "B2GP-PLYP-D3(BJ)": 11.3}, "agreement": "They agree on its sign, and span 0.08 eV (1% of ωB97M-V's).", "of_which_eV": {"zero-point": -0.08, "spin–orbit": -0.04}, "dissociation_energy_of_V(tBu)Cl3⁺_into_these_in_ωB97M-V_eV": 3.45}, {"dissociative ionisation": "e⁻ + V(tBu)Cl3 → V(tBu)Cl2 + Cl⁺ + 2 e⁻", "eV": {"ωB97M-V": 16.31, "PBE0-D3(BJ)": 16.4, "r²SCAN-D4": 16.8, "B2GP-PLYP-D3(BJ)": 16.19}, "agreement": "They agree on its sign, and span 0.61 eV (4% of ωB97M-V's).", "of_which_eV": {"zero-point": -0.07, "spin–orbit": -0.01}, "dissociation_energy_of_V(tBu)Cl3⁺_into_these_in_ωB97M-V_eV": 8.51}, {"dissociative attachment": "e⁻ + V(tBu)Cl3 → V(tBu)Cl2⁻ (rearranged) + Cl", "eV": {"ωB97M-V": 1.25, "PBE0-D3(BJ)": 1.48, "r²SCAN-D4": 1.98, "B2GP-PLYP-D3(BJ)": 1.28}, "agreement": "They agree on its sign, and span 0.73 eV (58% of ωB97M-V's).", "of_which_eV": {"zero-point": -0.12, "spin–orbit": -0.04}, "dissociation_energy_of_V(tBu)Cl3⁻_into_these_in_ωB97M-V_eV": 4.59}, {"dissociative attachment": "e⁻ + V(tBu)Cl3 → V(tBu)Cl2 + Cl⁻", "eV": {"ωB97M-V": -0.26, "PBE0-D3(BJ)": -0.09, "r²SCAN-D4": 0.2, "B2GP-PLYP-D3(BJ)": -0.21}, "agreement": "They disagree on its sign, and span 0.46 eV (177% of ωB97M-V's).", "of_which_eV": {"zero-point": -0.07, "spin–orbit": 0.0}, "dissociation_energy_of_V(tBu)Cl3⁻_into_these_in_ωB97M-V_eV": 3.08}, {"ion pair": "e⁻ + V(tBu)Cl3 → V(tBu)Cl2⁺ + Cl⁻ + e⁻", "eV": {"ωB97M-V": 7.66, "PBE0-D3(BJ)": 7.7, "r²SCAN-D4": 7.73, "B2GP-PLYP-D3(BJ)": 7.79}, "agreement": "They agree on its sign, and span 0.13 eV (2% of ωB97M-V's).", "of_which_eV": {"zero-point": -0.08, "spin–orbit": 0.0}}]}], "notes": ["Some or all of the channels that give an ion of VCl3 are missing here, and they may need much less than those given."]}, "structures": [{"species": "V(tBu)Cl3", "spin": "doublet", "⟨S²⟩_in_ωB97M-V": 0.78, "in_ωB97X-D3(BJ)": {"parts": [{"part": "V", "count": 1, "Hirshfeld_charge_e": 0.31, "Hirshfeld_spin": 1.01}, {"part": "tBu", "count": 1, "distances_Å": {"V–C": 1.975}, "Hirshfeld_charge_e": 0.19, "Hirshfeld_spin": -0.09}, {"part": "Cl", "count": 2, "distances_Å": {"V–Cl": 2.174}, "Hirshfeld_charge_e": -0.18, "Hirshfeld_spin": 0.03}, {"part": "Cl", "count": 1, "distances_Å": {"V–Cl": 2.158}, "Hirshfeld_charge_e": -0.15, "Hirshfeld_spin": 0.02}], "angles_degrees": {"C–V–Cl": [95, 114], "Cl–V–Cl": [109, 114]}, "zero_point_energy_eV": 3.422, "atoms_Å": "V 0.000 0.000 0.000; C 0.466 -1.994 -2.066; C -0.085 -0.588 -1.883; C 0.919 0.529 -2.158; C -1.460 -0.371 -2.495; H -0.264 -2.744 -1.730; H 1.403 -2.147 -1.510; H 0.676 -2.171 -3.137; H 1.237 1.107 -1.251; H 0.501 1.301 -2.819; H 1.866 0.138 -2.552; H -1.387 -0.429 -3.596; H -2.163 -1.145 -2.155; H -1.877 0.614 -2.237; Cl -0.807 1.991 0.327; Cl -1.410 -1.470 0.713; Cl 1.931 -0.337 0.940"}}, {"species": "V(tBu)Cl3⁺", "spin": "triplet", "⟨S²⟩_in_ωB97M-V": 2.02, "spins_relaxed": ["singlet", "triplet"], "starts_relaxed": {"by the learned potential": 40, "by DFT": 5}, "in_ωB97X-D3(BJ)": {"parts": [{"part": "V", "count": 1, "Hirshfeld_charge_e": 0.46, "Hirshfeld_spin": 1.97}, {"part": "tBu", "count": 1, "distances_Å": {"V–C": 4.44}, "Hirshfeld_charge_e": 0.88, "Hirshfeld_spin": 0.0}, {"part": "Cl", "count": 1, "distances_Å": {"V–Cl": 2.16}, "Hirshfeld_charge_e": -0.13, "Hirshfeld_spin": 0.02}, {"part": "Cl", "count": 1, "distances_Å": {"V–Cl": 2.187}, "Hirshfeld_charge_e": -0.16, "Hirshfeld_spin": 0.03}, {"part": "Cl", "count": 1, "distances_Å": {"V–Cl": 2.114}, "Hirshfeld_charge_e": -0.05, "Hirshfeld_spin": -0.02}], "angles_degrees": {"C–V–Cl": [42, 67, 165], "Cl–V–Cl": [109, 125, 126]}, "zero_point_energy_eV": 3.332, "atoms_Å": "V 0.000 0.000 0.000; C 0.982 -4.103 -3.029; C 0.654 -2.735 -3.436; C 1.707 -1.734 -3.614; C -0.729 -2.385 -3.755; H 0.138 -4.610 -2.538; H 1.913 -4.183 -2.455; H 1.132 -4.629 -3.999; H 1.329 -0.708 -3.483; H 1.976 -1.823 -4.691; H 2.610 -1.932 -3.022; H -0.810 -1.575 -4.495; H -1.361 -3.251 -3.990; H -1.093 -1.955 -2.796; Cl -0.609 0.858 -1.886; Cl 0.602 -2.077 -0.327; Cl 0.065 0.993 1.866"}}, {"species": "V(tBu)Cl3⁻", "spin": "triplet", "⟨S²⟩_in_ωB97M-V": 2.02, "spins_relaxed": ["singlet", "triplet"], "starts_relaxed": {"by the learned potential": 24, "by DFT": 3}, "in_ωB97X-D3(BJ)": {"parts": [{"part": "V", "count": 1, "Hirshfeld_charge_e": 0.26, "Hirshfeld_spin": 1.88}, {"part": "tBu", "count": 1, "distances_Å": {"V–C": 2.049}, "Hirshfeld_charge_e": -0.29, "Hirshfeld_spin": -0.02}, {"part": "Cl", "count": 3, "distances_Å": {"V–Cl": 2.271}, "Hirshfeld_charge_e": -0.32, "Hirshfeld_spin": 0.05}], "angles_degrees": {"C–V–Cl": [106], "Cl–V–Cl": [112]}, "zero_point_energy_eV": 3.374, "atoms_Å": "V 0.000 0.000 0.000; C 0.824 -1.757 -2.173; C 0.276 -0.338 -2.002; C 1.274 0.696 -2.528; C -1.078 -0.191 -2.703; H 0.125 -2.511 -1.774; H 1.786 -1.884 -1.650; H 0.991 -1.989 -3.247; H 2.246 0.619 -2.012; H 0.902 1.725 -2.387; H 1.458 0.551 -3.614; H -0.978 -0.368 -3.795; H -1.815 -0.913 -2.315; H -1.496 0.820 -2.566; Cl -0.810 2.114 0.189; Cl -1.487 -1.561 0.715; Cl 2.038 -0.234 0.976"}}], "notes_on_the_results": {"doubts": ["In the reference determinant of B2GP-PLYP-D3(BJ), V(tBu)Cl3 is a mixture of spins (⟨S²⟩ is 1.13, against 0.75 for a pure doublet), which makes B2GP-PLYP-D3(BJ) less sure.", "In the reference determinant of B2GP-PLYP-D3(BJ), V(tBu)Cl2 is a mixture of spins (⟨S²⟩ is 2.18, against 2.00 for a pure triplet), which makes B2GP-PLYP-D3(BJ) less sure.", "In the reference determinant of B2GP-PLYP-D3(BJ), V(tBu)Cl2⁺ is a mixture of spins (⟨S²⟩ is 1.21, against 0.75 for a pure doublet), which makes B2GP-PLYP-D3(BJ) less sure.", "In the reference determinant of B2GP-PLYP-D3(BJ), V(tBu)Cl3 at the anion's structure is a mixture of spins (⟨S²⟩ is 1.29, against 0.75 for a pure doublet), which makes B2GP-PLYP-D3(BJ) less sure.", "In r²SCAN-D4 and B2GP-PLYP-D3(BJ) the adiabatic ionisation energy is above the vertical one, by up to 0.22 eV in electronic energy, which a method's own lowest structures and states couldn't give. These are single points on ωB97X-D3(BJ)'s, so at least one of the two values is poor there."]}, "run_times": ["ωB97X-D3(BJ) relaxations of a neutral species, with its vibrations, and its single points in four functionals and with spin–orbit coupling, and its ions at that structure, its Hartree–Fock orbitals and its dipole in small fields, in PySCF, 2 runs (16 to 17 atoms): 2,856 to 2,917 s each on 8 vCPUs (AMD EPYC).", "search over the ions' shapes, conformers and spins, with the learned potential OrbMol-v2, 3 runs (13 to 17 atoms): 69 to 138 s each on 4 vCPUs (AMD EPYC).", "ωB97X-D3(BJ) relaxations of a cation, with its vibrations, and its single points in four functionals and with spin–orbit coupling, in PySCF, 3 runs (16 to 17 atoms): 702 to 2,478 s each on 8 vCPUs (AMD EPYC, Intel Xeon).", "ωB97X-D3(BJ) relaxations of an anion, with its vibrations, and its single points in four functionals and with spin–orbit coupling, in PySCF, 2 runs (16 to 17 atoms): 2,285 to 2,973 s each on 8 vCPUs (Intel Xeon).", "ωB97X-D3(BJ) relaxations of a neutral species, with its vibrations, and its single points in four functionals and with spin–orbit coupling, in PySCF (4 atoms): 409 s on 4 vCPUs (Intel Xeon).", "ωB97X-D3(BJ) relaxations of a neutral species, with its vibrations, and its single points in four functionals and with spin–orbit coupling, and its ions at that structure, its Hartree–Fock orbitals and its dipole in small fields, in PySCF, 2 runs (1 to 13 atoms): 20 to 315 s each on 4 vCPUs (AMD EPYC).", "ωB97X-D3(BJ) relaxations of a cation, with its vibrations, and its single points in four functionals and with spin–orbit coupling, in PySCF, 2 runs (1 to 13 atoms): 14 to 149 s each on 4 vCPUs (AMD EPYC).", "ωB97X-D3(BJ) relaxations of an anion, with its vibrations, and its single points in four functionals and with spin–orbit coupling, in PySCF, 2 runs (1 to 13 atoms): 13 to 297 s each on 4 vCPUs (AMD EPYC).", "search over shapes, conformers and spins, with the learned potential OrbMol-v2 (16 atoms): 44 s on 4 vCPUs (AMD EPYC)."]}